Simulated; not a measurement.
{"formula": "SrCu2Sb2", "space_group": "P4/nmm", "property": "vacancy", "of": {"defect": "Sr vacancy", "charge": 0}, "method": {"name": "r²SCAN supercell, relaxed in a fixed cell", "program": "dft", "known_error": "In 25 pure metals the vacancy's energy was 0.3 eV from the measured one on average and up to 1.1 eV off; no alloy or metallic compound was checked, and of magnetic compounds only two oxides, whose O vacancies were 0.3 and 0.9 eV too high."}, "notes": ["It is in a supercell of 50 atoms that repeats every 10.2 Å.", "In the compound the chemical potential of Sr is at most its element's, and wherever it is lower, the vacancy costs less by as much.", "The values leave out spin–orbit coupling."], "caution": "The crystal's structure or ground state is in some doubt; see the notes after the results.", "structure": {"origin_choice": 2, "cell": {"a": 4.557, "c": 10.802}, "sites": [["Sr", "2c", 0.25, 0.25, 0.2372], ["Cu", "2a", 0.75, 0.25, 0], ["Cu", "2c", 0.25, 0.25, 0.6328], ["Sb", "2b", 0.75, 0.25, 0.5], ["Sb", "2c", 0.25, 0.25, 0.8707]], "relaxed_in": "r²SCAN", "starting_structure": "a calculated one from the Materials Project"}, "values": {"formation_energy_with_its_atom_put_in_its_element_eV": 3.49, "the_same_with_no_atom_moved_eV": 3.55, "element_as": "fcc Sr (space group Fm-3m, ferromagnetic in r²SCAN, unlike the real metal; the moments lower that metal by about 8 meV per Sr atom)", "change_of_net_moment_muB": 0.0}, "ground_state": {"method": "r²SCAN", "program": "dft", "energy_above_hull_meV_per_atom": 0, "magnetic_order": "none"}, "notes_on_the_results": {"notes": ["Relaxing moves the nearest atoms: 9 Sb by 0.04 Å inwards on average; 8 Cu by under 0.01 Å on average.", "A learned potential (PET-OMat) gave DFT its first guess, and found no other low minimum by pushing the atoms around this vacancy.", "The remaining notes are on the crystal's structure and ground state.", "Learned potentials relaxed some other structures of this formula and put them higher, and DFT didn't calculate them, so one may still be lower."]}, "run_times": {"this_property": ["The learned potential PET-OMat, relaxations of a supercell with a vacancy (49 atoms, 1 defect position): 44 s on 16 vCPUs (AMD EPYC).", "r²SCAN relaxation in a fixed cell (49 atoms, 18 k-points, 4 steps): 5 s on one H100 GPU.", "r²SCAN relaxation in a fixed cell (50 atoms, 18 k-points, 4 steps): 67 s on 16 vCPUs (AMD EPYC).", "r²SCAN single point, 2 runs (49 atoms): 6 s (18 k-points, spin-polarised) and 11 s (144 k-points) on one H100 GPU.", "r²SCAN single point, 4 runs: from 14 s (10 atoms, 90 k-points) to 5.2 min (49 atoms, 18 k-points, spin-polarised) on 4 vCPUs, summing to 8.9 min.", "Together these used 65 vCPU-minutes and 22 s of an H100.", "Its runs, timed or not, include those on the perfect crystal, but not any shared ones behind its element's energy."]}}